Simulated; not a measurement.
{"material": "bilayer CdPSe₃", "family": "van der Waals bilayers", "design": {"layer": "CdPSe3"}, "joint": "bilayer CdPSe₃", "method": "Two layers in vacuum, at 0 K, with their atoms and lattice relaxed in r²SCAN+rVV10 (PAW, 500 eV, and 700 eV for the lattice). They are also pressed up to 1.2 Å closer and relaxed again, and the lower minimum is kept. Stiffnesses are those between the layers' centres of mass, with each plane of atoms free to move as a whole, and that for shear is the mean of two directions. The parted layers keep the joint's lattice. Where a crystal has two unlike gaps that alternate, only one is calculated. Band gaps are found on a k-mesh, where any spin–orbit shift is r²SCAN's, and any shift to HSE06 is interpolated from a mesh that may be coarser. Energies and forces have no spin–orbit coupling or dipole correction. No other stacking, magnetic order or charge-density wave is sought.", "check_against_measurements": {"summary": "Against the shear modes of few-layer graphene, hBN and 18 stacks of chalcogenides, measured by Raman scattering or pump and probe, the mean shear stiffness was 38% off in a change between two of them, and it met the check's bar only without Bi₂Te₃ (Zhao et al., 2014), which had been set aside beforehand. It was too low in every case, and by 26 to 62% in the tellurides, among them MnBi₂Te₄ (Bartram et al., 2022), the only magnet or ternary, and one crystal's softer direction was threefold off (Froehlicher et al., 2017). Against breathing modes the normal stiffness was too low in 17 of 20 crystals, and most of its error is from Bi₂Te₃ and MnBi₂Te₄, whose measurements others contradict. The gap was 0.15 Å wider on average than 26 bulk crystals' (Crystallography Open Database), or 0.08 Å without the four whose outermost atoms are pnictogens. The work of separation missed its bar, and at 0.19 J/m² off in a change did no better than predicting none.", "properties": {"shear stiffness": {"bar": "met", "least_change_taken_as_resolved": "40%"}, "normal stiffness": {"bar": "missed, with an error in a change of 76% on all 20 crystals, against a bar of 28%, and 104% for predicting no change", "least_change_taken_as_resolved": "80%"}, "gap between the layers": {"bar": "missed, with an error in a change of 0.33 Å, against a bar of 0.15, and 0.64 for predicting no change", "least_change_taken_as_resolved": "0.35 Å"}}, "failed": {"work of separation": "an error in a change of 0.19 J/m², against a bar of 0.10 and 0.19 for predicting no change"}}, "start": "The layers began as they lie in a library's structure of the crystal, which a learned potential had relaxed. Their gap began at 3.58 Å. Once relaxed, they were pressed 1.2 Å closer and relaxed again, which led to the same energy, within 0.002 J/m².", "spins": "The calculation has no spin polarisation.", "k_mesh": [10, 10], "values": {"normal_stiffness_GPa_per_nm": 43.0, "breathing_mode_per_cm": 26.5, "breathing_mode_share_of_rigid_motion": 1.0, "shear_stiffness_GPa_per_nm": 14.9, "shear_modes_per_cm": [15.6, 15.6], "gap_between_outermost_nuclei_angstrom": 3.224, "nearest_atoms": "Se–Se", "nearest_distance_angstrom": 3.88, "work_of_separation_J_per_m2": 0.25, "rigid_pull_angstrom_and_J_per_m2": [[-0.361, 0.0408], [-0.181, 0.0087], [-0.001, 0.0], [0.179, 0.0062], [0.359, 0.0211], [0.539, 0.0404], [0.719, 0.0615], [0.899, 0.0823], [1.079, 0.102]], "one_layer_as_it_lies_in_the_joint": {"method": "HSE06 plus r²SCAN's spin–orbit shift", "band_gap_eV": 2.39}, "bilayer": {"method": "HSE06 plus r²SCAN's spin–orbit shift", "band_gap_eV": 2.26}}, "structure_before_relaxing": {"lattice_angstrom": [[6.654, 0.0, 0.0], [-3.327, 5.7625, 0.0], [0.0, 0.0, 25.92]], "symbols": ["Cd", "Cd", "Se", "Se", "Se", "Se", "Se", "Se", "P", "P", "Cd", "Cd", "Se", "Se", "Se", "Se", "Se", "Se", "P", "P"], "positions_angstrom": [[0.0, 0.0, 9.507], [3.327, 1.921, 9.295], [-1.003, 1.968, 7.63], [1.121, 2.036, 11.172], [-1.121, 5.647, 7.63], [-2.124, 3.774, 11.172], [1.003, 5.715, 11.172], [2.124, 3.909, 7.63], [0.0, 3.842, 8.267], [0.0, 3.842, 10.535], [3.327, 1.921, 16.625], [0.0, 3.842, 16.413], [2.324, 3.889, 14.748], [-2.206, 3.957, 18.29], [5.533, 1.806, 14.748], [1.203, 5.695, 18.29], [1.003, 1.873, 18.29], [2.124, 0.068, 14.748], [0.0, 0.0, 15.385], [0.0, 0.0, 17.653]], "layer": [0, 0, 0, 0, 0, 0, 0, 0, 0, 0, 1, 1, 1, 1, 1, 1, 1, 1, 1, 1]}, "structure": {"lattice_angstrom": [[6.5175, 0.0, 0.0], [-3.2587, 5.6443, 0.0], [0.0, 0.0, 25.92]], "symbols": ["Cd", "Cd", "Se", "Se", "Se", "Se", "Se", "Se", "P", "P", "Cd", "Cd", "Se", "Se", "Se", "Se", "Se", "Se", "P", "P"], "positions_angstrom": [[0.0, 0.0, 9.661], [3.259, 1.881, 9.498], [-1.003, 1.922, 7.809], [1.097, 1.975, 11.349], [-1.092, 5.552, 7.809], [-2.097, 3.706, 11.349], [1.0, 5.607, 11.349], [2.096, 3.814, 7.809], [0.0, 3.763, 8.445], [0.0, 3.763, 10.708], [3.259, 1.881, 16.423], [0.0, 3.763, 16.26], [2.259, 3.8, 14.572], [-2.167, 3.855, 18.112], [5.42, 1.788, 14.572], [1.163, 5.593, 18.112], [1.003, 1.841, 18.112], [2.097, 0.056, 14.572], [0.0, 0.0, 15.213], [0.0, 0.0, 17.476]], "layer": [0, 0, 0, 0, 0, 0, 0, 0, 0, 0, 1, 1, 1, 1, 1, 1, 1, 1, 1, 1]}, "run_times": ["r²SCAN+rVV10 relaxation of the lattice in the DFT code, 2 runs (20 atoms): 391 to 471 s each on 16 vCPUs (Intel Xeon).", "r²SCAN+rVV10 relaxation, 3 runs (10 to 20 atoms): 16 to 141 s each on 16 vCPUs (AMD EPYC).", "r²SCAN+rVV10 single points, 9 runs (20 atoms): 149 to 1,044 s each on 16 vCPUs (AMD EPYC, Intel Xeon).", "r²SCAN+rVV10 band edges, 4 runs (10 to 20 atoms): 9 to 58 s each on 16 vCPUs (AMD EPYC, Intel Xeon).", "r²SCAN spin–orbit band edges (10 atoms): 64 s on 16 vCPUs (AMD EPYC).", "HSE06 band edges, 2 runs (10 to 20 atoms): 37 to 417 s each on 16 vCPUs (AMD EPYC, Intel Xeon).", "r²SCAN spin–orbit band edges (20 atoms): 162 s on 60 vCPUs (Intel Xeon)."]}